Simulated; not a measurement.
{"formula": "ThI3Cl", "space_group": "C2/m", "property": "effective masses", "method": {"name": "r²SCAN+rVV10 without spin–orbit coupling or phonons, as the bare bands' conductivity masses, averaged over each edge's carriers at 300 K", "program": "The DFT code and BoltzTraP2 26.3.1"}, "notes": ["The layers lie in the ab plane.", "A carrier's mass is the harmonic mean over directions.", "The distance to the next band is the least at one k-point, among the states within 0.1 eV of the edge.", "A density-of-states mass gives the effective density of states at 300 K, and can lie under the conductivity mass where a band isn't parabolic.", "In reality an actinide's 5f bands are much changed by spin–orbit coupling and by correlation, which are left out, so the figures for any edge that is made of them are only a rough guide.", "Coordinates of k are in the reciprocal axes of the conventional cell.", "The remaining notes are on the crystal's structure and ground state.", "The gap of a halide in r²SCAN+rVV10 is typically 25 to 35% too narrow, by our tests.", "With spin–orbit coupling a gap in r²SCAN+rVV10 is usually too narrow, so it needn't be nearer the real one than the gap without."], "caution": "Some of these results are doubtful; see the notes after them.", "values": {"electron_mass_mₑ": 10, "electron_masses_by_direction_mₑ": {"along b": 6.2, "at 8° from a": 9.2, "at 8° from the normal to the ab plane": 43}, "electron_mass_within_layers_mₑ": 7.5, "electron_density_of_states_mass_mₑ": 8.8, "effective_density_of_conduction_states_at_300_K_per_cm3": 6.5e+20, "conduction_bottom_at": "zone-boundary point k = (1, 0, −0.5)", "distance_to_the_next_conduction_band_eV": 0.01, "hole_mass_mₑ": 1.3, "hole_masses_by_direction_mₑ": {"at 6° from [10−1]": 0.85, "along b": 0.95, "at 16° from [101]": 6.8}, "hole_mass_within_layers_mₑ": 1.1, "hole_density_of_states_mass_mₑ": 2.1, "effective_density_of_valence_states_at_300_K_per_cm3": 7.7e+19, "valence_top_at": "near k = (0.17, 0, 0.14)", "distance_to_the_next_valence_band_eV": 0.07}, "structure": {"cell": {"a": 11.418, "b": 9.696, "c": 7.701, "beta": 99.55}, "sites": [["Th", "4i", 0.1874, 0, 0.4428], ["I", "4i", 0.3069, 0, 0.1312], ["I", "8j", 0.1216, 0.3088, 0.3247], ["Cl", "4i", 0.0565, 0, 0.7176]], "relaxed_in": "r²SCAN+rVV10", "starting_structure": "a calculated one, made by putting other elements into a structure from the Materials Project or the Crystallography Open Database and relaxing it with the learned potential PET-OMat"}, "ground_state": {"method": "r²SCAN+rVV10", "program": "dft", "energy_above_hull_meV_per_atom": 59, "magnetic_order": "none"}, "notes_on_the_results": {"notes": ["HSE06 puts the conduction bottom near k = (0.85, 0, 0.37), so the electrons' masses may differ from these.", "The remaining notes are on the crystal's structure and ground state.", "The crystal lies 59 meV per atom above another structure of this formula, one from our own calculations in space group P2_1/c."], "on_the_method": {"known_error": "We have no test on bands as narrow as its electrons', whose masses depend strongly on the functional, and whose real carriers often hop as small polarons."}}, "run_times": {"this_property": ["r²SCAN+rVV10 single point with band energies, 5 runs (10 atoms, 24 k-points): from 4 s (bands at 44 k-points) to 26 s (bands at 320 k-points) on 16 vCPUs (AMD EPYC), summing to 85 s.", "r²SCAN+rVV10 single point with band energies (10 atoms, 24 k-points, bands at 2 k-points): 8 s on 4 vCPUs (AMD EPYC).", "BoltzTraP2, band interpolation and Boltzmann transport (10 atoms, 14 bands, 496 irreducible k-points): 7 s on 4 vCPUs (AMD EPYC).", "Together these used 24 vCPU-minutes."]}}